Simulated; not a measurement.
{"formula": "Sc3Pd12Ga", "space_group": "P4/mmm", "property": "orbital make-up of the electronic states", "method": {"name": "r²SCAN, with Löwdin's projections of the states", "program": "our DFT code", "known_error": "In our tests on 61 crystals, our DFT code and VASP agreed within 0.05 eV on a centre and 1 point on a share nine times in ten, but another choice of orbitals often changes a share by 10 to 60% of itself, and typically moves a centre by 0.1 eV, or by 0.3 for an early metal's d and 0.7 for a metal's p."}, "notes": ["Our DFT code projects the states on free atoms' orbitals, made orthogonal by Löwdin's method, and our own script averages over energy, so counts and shares are approximate.", "A shell's centre is the mean energy of the middle 80% of its filled states, over all its element's atoms, and its marks are the means around their 10% and 90% points. Its count includes its share of the bonds, so a formally empty shell has one too.", "Energies are from the Fermi level, and states are counted down to −12 eV, or −17 for Sc 3d, Ga 4s and Ga 4p. A shell may have gaps between its marks, so its centre is a mean and needn't be a level. Weight in a distant band can pull a mark far out, and the centre too.", "Densities of states are of both spins, and are converged to about 5%, except beside narrow peaks and in dips. Those at the Fermi level are averaged over about 0.1 eV, so beside a steep edge they take in its tail.", "The rest of the states lies in shells that aren't named, such as most elements' outer s, or in no orbital, as between the atoms. Most metals' empty p shells aren't projected on, so their neighbours' counts and shares take in part of that weight.", "The d shell of Sc is wide enough to take in part of the neighbours' states, so its weight in the filled states and at the Fermi level can be too high."], "values": {"filled_shells": {"Sc 3d": {"electrons_per_atom": 1.7, "centre_eV": -2.57, "lower_mark_eV": -4.5, "upper_mark_eV": -0.4}, "Pd 4d": {"electrons_per_atom": 9.3, "centre_eV": -2.73, "lower_mark_eV": -4.4, "upper_mark_eV": -0.9}, "Ga 4s": {"electrons_per_atom": 1.3, "centre_eV": -6.13, "lower_mark_eV": -8.3, "upper_mark_eV": -0.6}, "Ga 4p": {"electrons_per_atom": 1.9, "centre_eV": -3.89, "lower_mark_eV": -5.5, "upper_mark_eV": -1.2}}, "states_at_the_fermi_level_per_eV_per_atom": 0.66, "mean_states_per_eV_per_atom_in_ranges_from_the_fermi_level": {"−1.5 to 0 eV": 1.1, "−0.3 to 0 eV": 0.9, "0 to 0.3 eV": 0.41, "0 to 1.5 eV": 0.19}, "shares_at_the_fermi_level_percent": {"Pd 4d": 66, "Sc 3d": 12, "Ga 4p": 2, "Ga 4s": 1, "the rest": 19}, "states_at_the_fermi_level_per_eV_per_atom_of_its_element": {"Sc 3d": 0.41, "Pd 4d": 0.58, "Ga 4s": 0.15, "Ga 4p": 0.21}}, "structure": {"cell": {"a": 3.964, "c": 15.714}, "sites": [["Sc", "1a", 0, 0, 0], ["Sc", "2g", 0, 0, 0.254], ["Pd", "1c", 0.5, 0.5, 0], ["Pd", "1d", 0.5, 0.5, 0.5], ["Pd", "2h", 0.5, 0.5, 0.2534], ["Pd", "4i", 0, 0.5, 0.1266], ["Pd", "4i", 0, 0.5, 0.3804], ["Ga", "1b", 0, 0, 0.5]], "relaxed_in": "r²SCAN", "starting_structure": "a calculated one from the Alexandria database"}, "ground_state": {"method": "r²SCAN", "program": "our DFT code", "energy_above_hull_meV_per_atom": 11, "magnetic_order": "none"}, "notes_on_the_results": {"notes": ["Within 1.5 eV of the Fermi level the density of states, per eV and atom and averaged over about 0.1 eV, is highest (1.87) at the lower end of that range. Within 1.5 eV of the Fermi level it is lowest (0.11) at +1.15 eV."]}, "run_times": {"this_property": ["Our DFT code, r²SCAN single point with density of states (16 atoms, 243 k-points, 1,445-point k-mesh for the density of states): 25 s on 16 vCPUs (AMD EPYC)."]}}